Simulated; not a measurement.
{"formula": "LiTiS2", "space_group": "R-3m", "property": "magnetocrystalline anisotropy and orbital moments", "method": {"name": "r²SCAN with spin–orbit coupling, in the projected form, by second variation, summed by tetrahedra", "program": "dft", "known_error": "On 20 ferromagnetic metals in our tests, given their measured structures and orders, it had the measured easy direction for 16 and the anisotropy constant within a factor of two for 10, but another order can reverse its sign. r²SCAN has no unique form for spins that can tilt. On 60 random magnets with small cells, in the DFT code but with smearing, older PAW data and coarser k-meshes, the spin–orbit part in its multicollinear form, which we trust less, differed from the projected form's by a median of 21%, and had the other sign for 6. In the projected form, second variation came within 10% of self-consistent runs for 56 of the 58 of those that had both."}, "notes": ["The anisotropy is for 0 K, and includes the dipolar energy. We haven't tested the orbital moments against measurements.", "The remaining notes are on the crystal's structure and ground state.", "A real form can lie above another if it is made at high pressure or temperature. DFT can also misrank two forms, as r²SCAN puts rutile above anatase, and hcp Co above bcc.", "Without a U, r²SCAN can turn an insulating sulfide or selenide with moments into a metal, as r²SCAN did GaV₄S₈ in our tests, though most such metals had no gap in HSE06 either.", "r²SCAN can give a metal moments that are too large, or that the real one lacks, and can choose the wrong order."], "values": {"anisotropy_constant_MJ_per_m3": -0.033, "anisotropy_energy_meV_per_magnetic_atom": -0.014, "easy_plane_at_right_angles_to": "c", "direction_is_clear_of_the_k_point_error": true, "orbital_moments_μB": {"spins along c": {"Ti": -0.014}, "spins along a": {"Ti": -0.017}}}, "structure": {"cell": {"a": 3.516, "c": 18.205}, "sites": [["Li", "3a", 0, 0, 0], ["Ti", "3b", 0, 0, 0.5], ["S", "6c", 0, 0, 0.2452]], "relaxed_in": "r²SCAN", "starting_structure": "a calculated one from the Materials Project"}, "ground_state": {"method": "r²SCAN", "program": "dft", "energy_above_hull_meV_per_atom": 7, "magnetic_order": "antiferromagnetic"}, "notes_on_the_results": {"notes": ["In the calculated order, spins are parallel out to 6.09 Å, and opposed in all of the Ti–Ti pairs at 6.40 Å and in none at 7.03 Å. The real crystal's pattern can be another.", "Spin–orbit coupling is added to the collinear state by second variation. In r²SCAN the spin moments within atomic spheres are Ti ±0.75 μB.", "The spins lie in the plane at right angles to c. Along c they cost 0.0135 meV per magnetic atom more, so K = −0.0334 MJ/m³, to within about 0.0005 from the k-points and how they are summed.", "In meV per magnetic atom, the energy along a less that along c is made of −0.0050 from spin–orbit coupling in second variation with smearing, +0.0004 from removing the smearing and −0.0089 from the dipolar fields between the atoms (without a sample's shape). Half the change in each element's spin–orbit energy is Li +0.0000, Ti −0.0050, S −0.0001. That splits what two elements cause together equally between them, and would add up to the first part if second order were exact.", "Orbital moments are means over a site's atoms, projected on orthogonalised (Löwdin) atomic orbitals, in second variation, and positive where parallel to the atom's spin.", "The dipolar part is summed over the spin density of the run without spin–orbit coupling. It leaves out each atom's field on itself, taking an atom to be all the points that lie nearest to it. With touching spheres as the atoms, it would be −0.0085 meV per magnetic atom, in place of −0.0089.", "In its projected form, r²SCAN sees the spin density only along the direction that is being tested, so a tilt of the spins away from that direction has no exchange field.", "The finest k-mesh has 2,312 points. The directions' energies are summed on it by tetrahedra, which have no smearing but converge more slowly with the k-mesh. The density, the spin and orbital moments and the elements' shares have a Gaussian smearing of 0.1 eV. The PAW data and the cutoff, of 396 eV, are the defaults of the DFT code.", "The remaining notes are on the crystal's structure and ground state.", "The crystal lies 7 meV per atom above another structure of this formula, a measured one (COD 1529788) in space group P-3m1."]}, "run_times": {"this_property": ["r²SCAN single point (8 atoms, 289 k-points, spin-polarised): 15 s on 4 vCPUs (Intel Xeon).", "NumPy and SciPy, dipolar sum over the spin density: 4 s on 4 vCPUs (Intel Xeon).", "r²SCAN single point with force-theorem magnetic anisotropy, continued from the converged state, 2 runs (8 atoms, 289 k-points, spin-polarised): 40 s and 2.0 min (2,312-point k-mesh for the non-self-consistent bands) on 4 vCPUs (Intel Xeon).", "Together these used 12 vCPU-minutes."]}}